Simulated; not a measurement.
{"formula": "Y2Ag5F12", "space_group": "C2/m", "property": "orbital make-up of the electronic states", "method": {"name": "r²SCAN, with Löwdin's projections of the states", "program": "our DFT code", "known_error": "In our tests on 61 crystals, our DFT code and VASP agreed within 0.05 eV on a centre and 1 point on a share nine times in ten, but another choice of orbitals often changes a share by 10 to 60% of itself, and typically moves a centre by 0.1 eV, or by 0.3 for an early metal's d and 0.7 for a metal's p."}, "notes": ["Our DFT code projects the states on free atoms' orbitals, made orthogonal by Löwdin's method, and our own script averages over energy, so counts and shares are approximate.", "A shell's centre is the mean energy of the middle 80% of its filled states, over all its element's atoms, and its marks are the means around their 10% and 90% points. Its count includes its share of the bonds, so a formally empty shell has one too.", "What a shell has below the lowest energy that is counted, as in the 2s bands of N, O and F, is left out, so its count can be short.", "Energies are from the valence-band top, and states are counted down to −12 eV. A shell may have gaps between its marks, so its centre is a mean and needn't be a level. Weight in a distant band can pull a mark far out, and the centre too.", "The shares of the highest filled and the lowest empty state are means over any states that are degenerate with them. Those within 0.3 eV can differ, since a flatter band nearby can outweigh that state.", "The rest of the states lies in shells that aren't named, such as most elements' outer s, or in no orbital, as between the atoms. Most metals' empty p shells aren't projected on, so their neighbours' counts and shares take in part of that weight.", "The d shell of Y is wide enough to take in part of the neighbours' states, so its weight in the filled states can be too high.", "The remaining notes are on the crystal's structure and ground state.", "r²SCAN can choose the wrong magnetic order, or give one to a crystal that really has none."], "caution": "The crystal's structure or ground state is in some doubt; see the notes after the results.", "values": {"filled_shells": {"Ag 4d": {"electrons_per_atom": 9.8, "centre_eV": -1.49, "lower_mark_eV": -4.0, "upper_mark_eV": -0.4}, "Y 4d": {"electrons_per_atom": 0.9, "centre_eV": -4.88, "lower_mark_eV": -5.6, "upper_mark_eV": -3.2}, "F 2p": {"electrons_per_atom": 5.6, "centre_eV": -3.98, "lower_mark_eV": -5.2, "upper_mark_eV": -2.0}}, "shares_within_0.3_eV_of_the_valence_band_top_percent": {"Ag 4d": 74, "F 2p": 25, "the rest": 1}, "shares_within_0.3_eV_of_the_conduction_band_bottom_percent": {"Ag 4d": 58, "F 2p": 38, "the rest": 4}, "shares_of_the_highest_filled_state_percent": {"Ag 4d": 62, "F 2p": 36, "the rest": 2}, "shares_of_the_lowest_empty_state_percent": {"Ag 4d": 58, "F 2p": 37, "the rest": 5}}, "structure": {"cell": {"a": 10.252, "b": 6.998, "c": 8.342, "beta": 89.07}, "sites": [["Ag", "2a", 0, 0, 0], ["Ag", "4i", 0.2629, 0, 0.8428], ["Ag", "4i", 0.2975, 0, 0.1685], ["Y", "4h", 0, 0.2449, 0.5], ["F", "4i", 0.105, 0, 0.3979], ["F", "4i", 0.4021, 0, 0.6023], ["F", "8j", 0.126, 0.2191, 0.0837], ["F", "8j", 0.1352, 0.2292, 0.6928]], "relaxed_in": "r²SCAN", "starting_structure": "a calculated one from the Alexandria database"}, "ground_state": {"method": "r²SCAN", "program": "our DFT code", "energy_above_hull_meV_per_atom": 125, "magnetic_order": "antiferromagnetic"}, "notes_on_the_results": {"notes": ["The remaining notes are on the crystal's structure and ground state.", "Without a U, the gap in r²SCAN of a compound with moments on an open d shell can be several times too narrow."]}, "run_times": {"this_property": ["Our DFT code, r²SCAN single point with density of states (38 atoms, 60 k-points, 315-point k-mesh for the density of states, spin-polarised): 3.9 min on 16 vCPUs (AMD EPYC)."]}}